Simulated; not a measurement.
{"formula": "ScPd4In", "space_group": "C2/m", "property": "relaxed structure and formation energy", "method": {"name": "r²SCAN", "program": "dft", "known_error": "On alloys and other crystals with few anions or none in our tests, it missed measured formation enthalpies by 0.05 eV per atom and volumes by 1.5% on average. Its competing phases and elements may have used any of our builds. Put on one zero, their energies agreed within 0.13 meV per atom in nine of ten, but about one magnetic run in fifty ended in another state."}, "notes": ["A learned potential took the relaxation's first steps, and DFT finished it. No distortion of lower symmetry was looked for, except any that an order of spins or orbitals brings, so the crystal may be unstable against one.", "The hull is built from a list of measured and predicted phases of these elements, in the same method. Most of those were relaxed by a learned potential and then loosely by DFT, which in a few left the potential's cell as it was.", "In our tests the cohesive energies of 22 transition metals missed by 0.4 eV per atom on average, and a compound carries its elements' errors in proportion.", "The states at the Fermi level are averaged over about 0.1 eV.", "A label such as Pd1 counts that element's sites, in the structure's order.", "The formation energy is relative to hcp Sc (ferromagnetic in r²SCAN, unlike the real metal; the moments lower that metal by about 40 meV per Sc atom), fcc Pd (ferromagnetic in r²SCAN, unlike the real metal; the moments lower that metal by about 10 meV per Pd atom) and tetragonal In.", "Our list of phases has no other structure of this formula, so none was compared."], "structure": {"cell": {"a": 9.417, "b": 3.715, "c": 6.013, "beta": 110.37}, "sites": [["Sc", "2a", 0, 0, 0], ["Pd", "4i", 0.335, 0, 0.1678], ["Pd", "4i", 0.339, 0, 0.6739], ["In", "2c", 0, 0, 0.5]], "relaxed_in": "r²SCAN", "before_relaxation": {"source": "a calculated one from the Alexandria database", "space_group": "C2/m", "cell": {"a": 9.416, "b": 3.81, "c": 6.031, "beta": 110.76}, "sites": [["Sc", "2a", 0, 0, 0], ["Pd", "4i", 0.3346, 0, 0.1672], ["Pd", "4i", 0.338, 0, 0.675], ["In", "2c", 0, 0, 0.5]]}}, "values": {"formation_energy_eV_per_atom": -0.708, "energy_above_hull_meV_per_atom": 68, "cohesive_energy_eV_per_atom": 4.51, "band_gap_eV": 0.0, "states_at_fermi_level_per_eV_per_atom": 0.35, "unenhanced_sommerfeld_coefficient_mJ_per_K2_per_mol_of_atoms": 0.83, "density_g_per_cm3": 9.86, "volume_Å3_per_atom": 16.43, "magnetic_order": "none", "dimensions_of_bonding": 3, "is_polar": false, "nearest_neighbours_Å": {"Sc–Pd": 2.74, "Pd–In": 2.77}, "neighbours": {"Sc": "10 Pd (4 at 2.74, 4 at 2.82 and 2 at 2.96 Å) and 2 In at 3.01 Å [cuboctahedron]", "Pd1": "2 In at 2.77 Å, 7 Pd at 2.80 to 3.03 Å and 3 Sc (2 at 2.82 and 1 at 2.96 Å) [cuboctahedron]", "Pd2": "2 Sc at 2.74 Å, 3 In (2 at 2.82 and 1 at 2.99 Å) and 7 Pd at 2.85 to 3.03 Å [cuboctahedron]", "In": "10 Pd (4 at 2.77, 4 at 2.82 and 2 at 2.99 Å) and 2 Sc at 3.01 Å [cuboctahedron]"}, "shortest_distances_of_other_pairs_Å": {"Sc–Sc": 3.71, "In–In": 3.71}, "lowest_mixture_of_other_formulas": [{"formula": "ScPd3", "space_group": "Pm-3m", "share_of_atoms": 0.545, "formation_energy_eV_per_atom": -0.867, "structure_is_from": "the Materials Project"}, {"formula": "Pd13In9", "space_group": "P-3m1", "share_of_atoms": 0.333, "formation_energy_eV_per_atom": -0.588, "structure_is_by_analogy": true}, {"formula": "ScPd2In", "space_group": "Fm-3m", "share_of_atoms": 0.121, "formation_energy_eV_per_atom": -0.882, "structure_is_from": "the Materials Project"}], "energy_above_that_mixture_meV_per_atom": 68}, "notes_on_the_results": {"notes": ["No lower state came from starting with parallel or opposed spins."]}, "run_times": {"relaxation_and_ground_state": ["The learned potential PET-MAD, first guess at the structure, which DFT may not use (6 atoms): 10 s on 4 vCPUs (AMD EPYC).", "r²SCAN single point, 8 runs (6 atoms): from 13 s (100 k-points, spin-polarised) to 39 s (972 k-points) on 4 vCPUs (Intel Xeon), summing to 3.0 min.", "r²SCAN single point, 5 runs (12 atoms, spin-polarised, light settings): from 6 s to 11 s (both of those: 200 k-points) on 16 vCPUs (AMD EPYC), summing to 47 s.", "r²SCAN relaxation (6 atoms, 450 k-points, 6 steps): 9 s on 16 vCPUs (AMD EPYC).", "r²SCAN single point with band energies (6 atoms, 525 k-points, bands at 577 k-points): 10 s on 16 vCPUs (AMD EPYC).", "Together these used 30 vCPU-minutes."]}}